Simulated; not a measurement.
{"formula": "Hf3Pd2CuZn3", "space_group": "P-62m", "property": "plasma frequency and Fermi velocity", "method": {"name": "r²SCAN", "program": "The DFT code and BoltzTraP2 26.3.1", "known_error": "In our tests on 28 metals, its plasma frequencies missed the measured ones by 13% in the median and were mostly too high, most of all in the magnets Fe and FeSn, at 1.7 and 2.6 times the measured."}, "notes": ["BoltzTraP2 interpolated the bands from 294 irreducible k-points. The sums over the Fermi surface are at 300 K, without spin–orbit coupling. The plasma frequency is Drude's, unscreened. All electrons are taken to have one mean free path λ, which isn't calculated. Correlations that make electrons heavier are left out."], "values": {"plasma_frequency_eV": 3.44, "rms_fermi_velocity_1e5_m_per_s": 3.17, "resistivity_times_mean_free_path_1e-16_ohm_m2": 16.0, "lowest_plasma_frequency_eV": 2.33, "highest_plasma_frequency_eV": 4.97, "resistivity_times_mean_free_path_along_best_axis_1e-16_ohm_m2": 8.48, "resistivity_times_mean_free_path_along_worst_axis_1e-16_ohm_m2": 28.6}, "structure": {"cell": {"a": 7.123, "c": 3.377}, "sites": [["Hf", "3f", 0.4002, 0, 0], ["Pd", "2d", "1/3", "2/3", 0.5], ["Cu", "1a", 0, 0, 0], ["Zn", "3g", 0.7433, 0, 0.5]], "relaxed_in": "r²SCAN", "starting_structure": "a calculated one from the Alexandria database"}, "ground_state": {"method": "r²SCAN", "program": "dft", "energy_above_hull_meV_per_atom": 9, "magnetic_order": "none"}, "notes_on_the_results": {"notes": ["The plasma frequency is 2.33 eV in the ab plane and 4.97 along c, with a root mean square of 3.44. On their own k-mesh, these sums have 0.75 states per eV and atom at the Fermi level.", "The resistivity times λ is 28.6 × 10⁻¹⁶ Ω m² in the ab plane and 8.48 along c, with a harmonic mean of 16.0."]}, "run_times": {"this_property": ["r²SCAN single point with band energies, 2 runs (9 atoms, 432 k-points): 53 s (bands at 64 k-points) and 71 s (bands at 120 k-points) on 4 vCPUs (Intel Xeon).", "r²SCAN single point with band energies, 3 runs (9 atoms, 432 k-points): from 18 s (bands at 294 k-points) to 39 s (bands at 320 k-points) on 16 vCPUs, summing to 80 s.", "BoltzTraP2, band interpolation and Boltzmann transport, 3 runs (9 atoms, 6 bands): from 4 s (64 irreducible k-points) to 5 s (294 irreducible k-points) on 4 vCPUs (Intel Xeon), summing to 13 s.", "Together these used 30 vCPU-minutes."]}}